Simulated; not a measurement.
{"series": "Capture at the (-2/-3) level of Mo on a cation's site, in several hosts", "what_changes": "the host", "about": "These values are gathered from the members' own records, and the series may have further members that aren't given here. A pair of members is compared in the methods that have both. The methods disagree on it if two put it in opposite orders, each by more than any stated margin, and it's otherwise too close to tell if one is within that margin. Signs are counted likewise. A percentage is null where the mean size is within the margin. Agreement between methods doesn't show that they're right.", "quantities": [{"quantity": "the level above the valence band, in eV", "methods_and_checks": ["DFT, in supercells of 120 to 224 sites, with the screened hybrid HSE06, r²SCAN with 1/ε∞ of exact exchange (DD-r²SCAN), the middle-range hybrid HISS and plain r²SCAN. Each has its own band edges and its own curves, along the line between the two charges' minima. A small v is a vacancy. HSE06's levels passed their lab check, missing 55 measured ones, mostly in Si, Ge and GaN, by 0.13 eV on average (10% of the gap), while HISS's and r²SCAN's failed it. HSE06's differences within a host missed by 0.14 eV, nearly their own mean size, its only three in oxides were about 0.4 eV too shallow, and no gate oxide or silicon nitride was checked."], "members": [{"member": "Mo_Hf in monoclinic HfO₂", "note": "-2 is never the stable charge. -3 is never the stable charge. Its own record has further notes. It's outside the gap in HISS and r²SCAN.", "HSE06": 5.63, "DD-r²SCAN": 6.27, "HISS": 6.63, "r²SCAN": 4.79}, {"member": "Mo_Al in α-Al₂O₃", "note": "It's outside the gap in r²SCAN.", "HSE06": 7.92, "DD-r²SCAN": 9.2, "HISS": 8.77, "r²SCAN": 7.16}], "agreement": {"margin": 0.03, "all methods": {"on_each_member's_sign": {"agree": 2, "disagree": 0}, "on_each_pair's_order": {"agree": 1, "disagree": 0}}, "DD-r²SCAN against HSE06": {"on_each_member's_sign": {"agree": 2, "disagree": 0}, "on_each_pair's_order": {"agree": 1, "disagree": 0}, "mean_difference": 0.96, "mean_absolute_difference_as_percent_of_the_mean_size": 14.2, "mean_absolute_difference_in_changes_between_members_as_percent_of_their_mean_size": 27.9}, "HISS against HSE06": {"on_each_member's_sign": {"agree": 2, "disagree": 0}, "on_each_pair's_order": {"agree": 1, "disagree": 0}, "mean_difference": 0.925, "mean_absolute_difference_as_percent_of_the_mean_size": 13.7, "mean_absolute_difference_in_changes_between_members_as_percent_of_their_mean_size": 6.6}, "r²SCAN against HSE06": {"on_each_member's_sign": {"agree": 2, "disagree": 0}, "on_each_pair's_order": {"agree": 1, "disagree": 0}, "mean_difference": -0.8, "mean_absolute_difference_as_percent_of_the_mean_size": 11.8, "mean_absolute_difference_in_changes_between_members_as_percent_of_their_mean_size": 3.5}}}, {"quantity": "the mean of the two charges' relaxation energies, in eV", "methods_and_checks": ["DFT, in supercells of 120 to 224 sites, with the screened hybrid HSE06, r²SCAN with 1/ε∞ of exact exchange (DD-r²SCAN), the middle-range hybrid HISS and plain r²SCAN. Each has its own band edges and its own curves, along the line between the two charges' minima. A small v is a vacancy. These missed their lab check: 20 in HSE06, mostly in GaN, were too large by 0.17 eV on average (53% of their mean), as an offset and not a factor, though changes within a host were good to 28%."], "members": [{"member": "Mo_Hf in monoclinic HfO₂", "note": "-2 is never the stable charge. -3 is never the stable charge. Its own record has further notes. HSE06's, DD-r²SCAN's and HISS's rest on an extended curve.", "HSE06": 1.29, "DD-r²SCAN": 1.47, "HISS": 1.42}, {"member": "Mo_Al in α-Al₂O₃", "HSE06": 1.07, "DD-r²SCAN": 1.12, "HISS": 1.12, "r²SCAN": 1.06}], "agreement": {"margin": 0.03, "all methods": {"on_each_member's_sign": {"agree": 2, "disagree": 0}, "on_each_pair's_order": {"agree": 1, "disagree": 0}}, "DD-r²SCAN against HSE06": {"on_each_member's_sign": {"agree": 2, "disagree": 0}, "on_each_pair's_order": {"agree": 1, "disagree": 0}, "mean_difference": 0.115, "mean_absolute_difference_as_percent_of_the_mean_size": 9.7, "mean_absolute_difference_in_changes_between_members_as_percent_of_their_mean_size": 59.1}, "HISS against HSE06": {"on_each_member's_sign": {"agree": 2, "disagree": 0}, "on_each_pair's_order": {"agree": 1, "disagree": 0}, "mean_difference": 0.09, "mean_absolute_difference_as_percent_of_the_mean_size": 7.6, "mean_absolute_difference_in_changes_between_members_as_percent_of_their_mean_size": 36.4}}}, {"quantity": "the classical barrier to capturing an electron, in eV, where the level is in the gap and the curves give one under 2.5", "methods_and_checks": ["DFT, in supercells of 120 to 224 sites, with the screened hybrid HSE06, r²SCAN with 1/ε∞ of exact exchange (DD-r²SCAN), the middle-range hybrid HISS and plain r²SCAN. Each has its own band edges and its own curves, along the line between the two charges' minima. A small v is a vacancy. These missed their lab check: half of 16 in HSE06 were 0.12 to 2.3 eV where the measured activation energy is under 0.09, so a high one doesn't show that the real capture is slow."], "members": [{"member": "Mo_Hf in monoclinic HfO₂", "note": "-2 is never the stable charge. -3 is never the stable charge. Its own record has further notes. HSE06's and DD-r²SCAN's rest on an extended curve."}, {"member": "Mo_Al in α-Al₂O₃", "DD-r²SCAN": 0.01, "HISS": 0.04}]}]}